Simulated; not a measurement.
{"formula": "FrCo(SO4)2", "space_group": "P-1", "property": "orbital make-up of the electronic states", "method": {"name": "r²SCAN+U (U = 2.3 eV on Co), with Löwdin's projections of the states", "program": "our DFT code", "known_error": "In our tests on eleven compounds of Cr to Ni, VASP's U, which acts on other orbitals than our DFT code's, gave the d states 1 to 9 points more of the valence edge, in one made the lowest empty state another band's, and moved the d states' centre up by up to 0.4 eV and the anion's p down by up to 0.6 in the five where those were compared, while another choice of orbitals often changes a share by 10 to 60% of itself."}, "notes": ["Our DFT code projects the states on free atoms' orbitals, made orthogonal by Löwdin's method, and our own script averages over energy, so counts and shares are approximate.", "A shell's centre is the mean energy of the middle 80% of its filled states, over all its element's atoms, and its marks are the means around their 10% and 90% points. Its count includes its share of the bonds, so a formally empty shell has one too.", "What a shell has below the lowest energy that is counted, as in the 2s bands of N, O and F, is left out, so its count can be short.", "Energies are from the valence-band top, and states are counted down to −12 eV. A shell may have gaps between its marks, so its centre is a mean and needn't be a level. Weight in a distant band can pull a mark far out, and the centre too.", "The U lowers the filled states of the shell that it acts on and raises the empty ones, so these figures depend on its size.", "The shares of the highest filled and the lowest empty state are means over any states that are degenerate with them. Those within 0.3 eV can differ, since a flatter band nearby can outweigh that state.", "The rest of the states lies in shells that aren't named, such as most elements' outer s, or in no orbital, as between the atoms. Most metals' empty p shells aren't projected on, so their neighbours' counts and shares take in part of that weight.", "The values leave out spin–orbit coupling.", "The remaining notes are on the crystal's structure and ground state.", "Nearly all the compounds of Fr from which the hull is built are copies of like elements' compounds, so a missing competing phase is likelier than usual.", "In our tests on oxides, the gap in r²SCAN with a U missed measured ones by 0.5 eV on average, and was about as often too wide as too narrow.", "r²SCAN+U can choose the wrong magnetic order, or give one to a crystal that really has none.", "With a U, an order of the d orbitals can distort a crystal far more than it really does."], "caution": "The crystal's structure or ground state is in some doubt; see the notes after the results.", "structure": {"cell": {"a": 4.838, "b": 4.863, "c": 9.103, "alpha": 89.06, "beta": 88.93, "gamma": 60.9}, "sites": [["Fr", "1a", 0, 0, 0], ["Co", "1b", 0, 0, 0.5], ["S", "2i", 0.3292, 0.3411, 0.3172], ["O", "2i", 0.0638, 0.6438, 0.3689], ["O", "2i", 0.2804, 0.076, 0.3746], ["O", "2i", 0.3313, 0.3339, 0.1574], ["O", "2i", 0.3661, 0.7029, 0.629]], "relaxed_in": "r²SCAN+U (U = 2.3 eV on Co)", "starting_structure": "a guess, made by putting other elements into another crystal's structure, with its cell estimated from like compounds, by learned potentials and a fit to DFT's volumes"}, "values": {"filled_shells": {"Co 3d": {"electrons_per_atom": 6.7, "centre_eV": -4.81, "lower_mark_eV": -7.7, "upper_mark_eV": -1.3}, "S 3p": {"electrons_per_atom": 1.2, "centre_eV": -6.03, "lower_mark_eV": -7.6, "upper_mark_eV": -3.0}, "O 2p": {"electrons_per_atom": 4.9, "centre_eV": -2.85, "lower_mark_eV": -7.3, "upper_mark_eV": -0.3}}, "shares_within_0.3_eV_of_the_valence_band_top_percent": {"O 2p": 94, "Co 3d": 4, "the rest": 2}, "shares_within_0.3_eV_of_the_conduction_band_bottom_percent": {"Co 3d": 80, "O 2p": 18, "S 3p": 1, "the rest": 1}, "shares_of_the_highest_filled_state_percent": {"O 2p": 88, "Co 3d": 10, "the rest": 2}, "shares_of_the_lowest_empty_state_percent": {"Co 3d": 79, "O 2p": 19, "S 3p": 1, "the rest": 1}}, "ground_state": {"method": "r²SCAN+U", "program": "our DFT code", "energy_above_hull_meV_per_atom": 5, "magnetic_order": "antiferromagnetic", "kind_of_order_is_decided_in_this_method": false}, "notes_on_the_results": {"notes": ["The remaining notes are on the crystal's structure and ground state.", "The crystal's relaxation began in space group P-3 with 12 atoms in the primitive cell, and didn't keep that symmetry.", "The electrons with a U may settle in several states, and this is the lowest that a search found in this cell."]}, "run_times": {"this_property": ["Our DFT code, r²SCAN+U single point with density of states (24 atoms, 45 k-points, 462-point k-mesh for the density of states, spin-polarised): 4.0 min on 16 vCPUs (Intel Xeon)."]}}